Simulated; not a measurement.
{"material": "bilayer TiCl₃ (group 151)", "family": "bilayers of layered halides, oxides and other crystals", "design": {"layer": "TiCl3 (group 151)"}, "joint": "bilayer TiCl₃ (group 151)", "method": "Two layers in vacuum, at 0 K, with their atoms and lattice relaxed in r²SCAN+rVV10 (PAW, 500 eV, and 700 eV for the lattice). They are also pressed up to 1.2 Å closer and relaxed again, and the lower minimum is kept. Stiffnesses are those between the layers' centres of mass, with each plane of atoms free to move as a whole, and that for shear is the mean of two directions. The parted layers keep the joint's lattice. Where a crystal has two unlike gaps that alternate, only one is calculated. Band gaps are found on a k-mesh, where any spin–orbit shift is r²SCAN's, and any shift to HSE06 is interpolated from a mesh that may be coarser. Energies and forces have no spin–orbit coupling or dipole correction. No other stacking, magnetic order or charge-density wave is sought.", "check_against_measurements": {"summary": "The gap was compared with those of 43 bulk crystals (Crystallography Open Database), 36 of them with halogens outermost. On the 40 that gave a value it was 0.02 Å too wide on average, and 0.11 Å off in a change between two of them, against 1.0 Å for predicting none. Only three had gaps under 2 Å, which came out about 0.16 Å too narrow, and without them the error is 0.09 Å against 0.46. All but one had at most 8 atoms in a layer's cell, as only half of the list does. The comparison leaves out hydroxides, which are unchecked, and five layers with pnictogens outermost that had been compared earlier, one of which was 1.1 Å wider than its bulk crystal. The stiffnesses were compared with 13 crystals' each, nearly all from a bulk crystal's elastic constants or vibrations, which needn't be a bilayer's. A change in the shear stiffness was off by a factor of 2.3, against 2.7 for predicting none, and one in the normal stiffness by a factor of 2.6, which is no better than predicting none. Without that same pnictogen the factors are 1.5 and 1.9. The work of separation is unchecked.", "properties": {"gap between the layers": {"bar": "met", "least_change_taken_as_resolved": "0.35 Å"}}, "failed": {"normal stiffness": "an error in a change of 0.96 in the logarithm, against a bar of 0.25 and 0.88 for predicting no change"}}, "start": "The layers began as they lie in a measured crystal, of space group 151 (the Crystallography Open Database's entry 1538356; Natta et al., Journal of Polymer Science, 1961). Their gap began at 3.04 Å. Once relaxed, they were pressed 1.2 Å closer and relaxed again, which led to the same energy, within 0.002 J/m².", "spins": "The spins began parallel. In one layer as it began, they lower the cell's energy by 0.59 eV. The cell's moment is 4.00 μB.", "k_mesh": [10, 10], "values": {"normal_stiffness_GPa_per_nm": 46.6, "breathing_mode_per_cm": 40.7, "breathing_mode_share_of_rigid_motion": 1.0, "shear_stiffness_GPa_per_nm": 9.6, "shear_modes_per_cm": [18.4, 18.5], "gap_between_outermost_nuclei_angstrom": 3.073, "nearest_atoms": "Cl–Cl", "nearest_distance_angstrom": 3.64, "work_of_separation_J_per_m2": 0.186, "rigid_pull_angstrom_and_J_per_m2": [[-0.3625, 0.0497], [-0.1825, 0.0101], [-0.0025, 0.0], [0.1775, 0.0062], [0.3575, 0.0205], [0.5375, 0.0379], [0.7175, 0.0556], [0.8975, 0.0722], [1.0775, 0.087]], "one_layer_as_it_lies_in_the_joint": {"method": "HSE06 without spin–orbit coupling", "band_gap_eV": 2.57}, "bilayer": {"method": "HSE06 without spin–orbit coupling", "band_gap_eV": 2.51}}, "structure_before_relaxing": {"lattice_angstrom": [[6.14, 0.0, 0.0], [-3.07, 5.3174, 0.0], [0.0, 0.0, 22.68]], "symbols": ["Ti", "Cl", "Ti", "Cl", "Cl", "Cl", "Cl", "Cl", "Ti", "Cl", "Ti", "Cl", "Cl", "Cl", "Cl", "Cl"], "positions_angstrom": [[0.0, 1.182, 8.44], [1.023, 2.954, 7.06], [0.0, 4.726, 8.44], [2.046, 4.726, 9.821], [2.047, 1.182, 9.82], [-2.046, 4.726, 7.059], [4.093, 1.182, 7.06], [-1.023, 2.954, 9.82], [2.047, 4.727, 14.24], [1.024, 2.954, 15.62], [-1.023, 2.954, 14.24], [-2.046, 4.727, 15.621], [4.093, 1.182, 15.62], [0.0, 1.182, 12.859], [3.07, 2.954, 12.86], [0.0, 4.727, 12.86]], "layer": [0, 0, 0, 0, 0, 0, 0, 0, 1, 1, 1, 1, 1, 1, 1, 1]}, "structure": {"lattice_angstrom": [[6.1123, -0.0022, 0.0], [-3.058, 5.2924, 0.0], [0.0, 0.0, 22.68]], "symbols": ["Ti", "Cl", "Ti", "Cl", "Cl", "Cl", "Cl", "Cl", "Ti", "Cl", "Ti", "Cl", "Cl", "Cl", "Cl", "Cl"], "positions_angstrom": [[-0.021, 1.157, 8.411], [0.901, 2.919, 7.044], [-0.034, 4.689, 8.413], [1.969, 4.774, 9.779], [1.963, 1.056, 9.803], [-1.985, 4.799, 7.009], [4.13, 1.036, 7.01], [-0.912, 2.919, 9.805], [2.042, 4.73, 14.272], [0.976, 3.05, 15.639], [-1.024, 2.975, 14.27], [-2.095, 4.609, 15.674], [4.222, 1.196, 15.673], [-0.095, 1.198, 12.903], [3.121, 3.062, 12.88], [0.07, 4.62, 12.878]], "layer": [0, 0, 0, 0, 0, 0, 0, 0, 1, 1, 1, 1, 1, 1, 1, 1]}, "run_times": ["r²SCAN+rVV10 single points, 2 runs (8 atoms): 8 to 53 s each on 16 vCPUs (AMD EPYC).", "r²SCAN+rVV10 relaxation of the lattice in the DFT code, 2 runs (16 atoms): 929 to 1,709 s each on 16 vCPUs (AMD EPYC).", "r²SCAN+rVV10 relaxation, 3 runs (8 to 16 atoms): 83 to 265 s each on 16 vCPUs (AMD EPYC).", "r²SCAN+rVV10 single points, 42 runs (16 atoms): 56 to 374 s each on 16 vCPUs (AMD EPYC, Intel Xeon).", "r²SCAN+rVV10 band edges, 4 runs (8 to 16 atoms): 67 to 134 s each on 16 vCPUs (AMD EPYC).", "HSE06 band edges, 2 runs (8 to 16 atoms): 232 to 913 s each on 16 vCPUs (AMD EPYC)."]}